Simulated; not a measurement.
{"formula": "MgZnBr4", "space_group": "C2/m", "property": "relaxed structure and formation energy", "method": {"name": "r²SCAN+rVV10", "program": "dft", "known_error": "On layered crystals in our tests, it missed measured formation enthalpies by 0.08 eV per atom and volumes by 1.9% on average. Its competing phases and elements may have used any of our builds. Put on one zero, their energies agreed within 0.13 meV per atom in nine of ten, but about one magnetic run in fifty ended in another state."}, "notes": ["A learned potential took the relaxation's first steps, and DFT finished it. No distortion of lower symmetry was looked for, except any that an order of spins or orbitals brings, so the crystal may be unstable against one.", "The hull is built from a list of measured and predicted phases of these elements, in the same method. Most of those were relaxed by a learned potential and then loosely by DFT, which in a few left the potential's cell as it was.", "A label such as Br1 counts that element's sites, in the structure's order.", "The formation energy is relative to hcp Mg, hcp Zn and solid Br₂.", "Our list of phases has no other structure of this formula, so none was compared.", "The gap of a halide in r²SCAN+rVV10 is typically 25 to 35% too narrow, by our tests."], "structure": {"cell": {"a": 14.089, "b": 3.776, "c": 6.543, "beta": 117.65}, "sites": [["Mg", "2a", 0, 0, 0], ["Zn", "2d", 0, 0.5, 0.5], ["Br", "4i", 0.1189, 0, 0.4571], ["Br", "4i", 0.3803, 0, 0.0516]], "relaxed_in": "r²SCAN+rVV10", "before_relaxation": {"source": "a calculated one from the Alexandria database", "space_group": "C2/m", "cell": {"a": 15.443, "b": 3.823, "c": 6.655, "beta": 115.19}, "sites": [["Mg", "2a", 0, 0, 0], ["Zn", "2d", 0, 0.5, 0.5], ["Br", "4i", 0.1071, 0, 0.4432], ["Br", "4i", 0.3921, 0, 0.0637]]}}, "values": {"formation_energy_eV_per_atom": -1.336, "energy_above_hull_meV_per_atom": 25, "cohesive_energy_eV_per_atom": 2.91, "band_gap_eV": 3.92, "gap_is_direct": false, "least_direct_gap_eV": 3.98, "density_g_per_cm3": 4.41, "volume_Å3_per_atom": 25.7, "magnetic_order": "none", "dimensions_of_bonding": 2, "is_polar": false, "nearest_neighbours_Å": {"Zn–Br": 2.62, "Mg–Br": 2.66}, "neighbours": {"Mg": "6 Br at 2.66 Å [MgBr₆ octahedron]", "Zn": "6 Br at 2.62 Å [ZnBr₆ octahedron]", "Br1": "2 Zn at 2.62 Å and 1 Mg at 2.66 Å", "Br2": "1 Zn at 2.62 Å and 2 Mg at 2.66 Å"}, "shortest_distances_of_other_pairs_Å": {"Mg–Mg": 3.78, "Zn–Zn": 3.78, "Mg–Zn": 3.78}, "lowest_mixture_of_other_formulas": [{"formula": "MgBr2", "space_group": "P-3m1", "share_of_atoms": 0.5, "formation_energy_eV_per_atom": -1.71, "structure_is_from": "the Materials Project"}, {"formula": "ZnBr2", "space_group": "I4_1/acd", "share_of_atoms": 0.5, "formation_energy_eV_per_atom": -1.011, "structure_is_from": "the Materials Project"}], "energy_above_that_mixture_meV_per_atom": 25}, "notes_on_the_results": {"notes": ["Through its 6 Br, Mg shares edges with 2 Mg and 4 Zn. Through its 6 Br, Zn shares edges with 4 Mg and 2 Zn.", "The strongest bonds, judged by their lengths, form layers, and the shortest contact between those is Br–Br at 3.90 Å.", "No moments survive from a start with parallel spins.", "The band gap is indirect, from a point near k = (0.83, 0, −0.33) to Γ. The least direct gap lies at Γ. Here k is in the reciprocal axes of the conventional cell."]}, "run_times": {"relaxation_and_ground_state": ["The learned potential PET-MAD, first guess at the structure, which DFT may not use (6 atoms): 9 s on 4 vCPUs (AMD EPYC).", "r²SCAN+rVV10 single point (6 atoms, 60 k-points, spin-polarised): 15 s on 4 vCPUs (Intel Xeon).", "r²SCAN+rVV10 relaxation (6 atoms, 60 k-points, 7 steps): 14 s on 4 vCPUs (Intel Xeon).", "r²SCAN+rVV10 relaxation (6 atoms, 240 k-points, 2 steps): 9 s on 16 vCPUs (Intel Xeon).", "r²SCAN+rVV10 single point with band energies, 2 runs (6 atoms, 60 k-points): 7 s (bands at 113 k-points) and 11 s (bands at 26 k-points) on 4 vCPUs.", "Together these used 6.1 vCPU-minutes."]}}